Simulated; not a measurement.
{"formula": "HfN", "space_group": "Fm-3m", "property": "the elastic constants, and the bulk, shear and Young's moduli, in a hybrid", "method": {"name": "small strains in a hybrid, starting from the crystal as relaxed in r²SCANh", "program": "dft", "run_in": "r²SCANh", "as_run": ["The DFT code strained the relaxed crystal in r²SCANh. Its stresses are corrected for a coarse k-mesh by runs of r²SCAN. r²SCAN has next to no gap there, so that correction is rough. With unscreened exchange a metal's shear constants may be further off."], "in_general": "The crystal is strained slightly along each independent direction, in the hybrid that relaxed it and its own magnetic order. Each cell's atoms are relaxed on a coarse k-mesh, and r²SCAN's change of stress on a fine one corrects for that, except in a magnetic or correlated insulator, or where a strain nearly closes r²SCAN's gap. The moduli are Hill's means at 0 K. The DFT code relaxes the crystal and each strained cell's atoms, and gives the stresses. Our own scripts combine them and fit the constants."}, "caution": "Some of these results are doubtful; see the notes after them.", "structure": {"cell": {"a": 4.519}, "sites": [["Hf", "4a", 0, 0, 0], ["N", "4b", 0.5, 0.5, 0.5]], "relaxed_in": "r²SCANh", "starting_structure": "a measured one from the Crystallography Open Database"}, "values": {"bulk_modulus_in_GPa": 290, "shear_modulus_in_GPa": 169, "Young's_modulus_in_GPa": 425}, "notes_on_the_results": {"notes": ["The DFT code strained the relaxed crystal in r²SCANh. Its stresses are corrected for a coarse k-mesh by runs of r²SCAN. r²SCAN has next to no gap there, so that correction is rough. With unscreened exchange a metal's shear constants may be further off.", "Elastic constants in GPa (atoms relaxed under strains of about 2%): C₁₁ = 625, C₁₂ = 123, C₄₄ = 129.", "A polycrystal, by Hill's mean: bulk modulus 290 GPa, shear modulus 169 GPa, Young's modulus 425 GPa, Poisson's ratio 0.26.", "With 2,744 k-points on the coarse mesh in place of 1,728, the bulk and shear moduli are 290 and 167 GPa, and single strains' stiffnesses move by up to 3%.", "Held at the hybrid's lattice and not its own, and with its atoms relaxed, r²SCAN gives a bulk modulus of 289 GPa and a shear modulus of 166 GPa."], "on_the_method": {"caveats": ["With 2,744 k-points on the coarse mesh in place of 1,728, the bulk and shear moduli are 290 and 167 GPa, and single strains' stiffnesses move by up to 3%."]}}, "run_times": {"this_calculation": ["r²SCAN relaxation in a fixed cell for the elastic constants (2 atoms, 26×26×26 k-mesh, 1 step): 5 s on 4 vCPUs (AMD EPYC).", "r²SCAN relaxation in a fixed cell for the elastic constants, 2 runs (2 atoms, 26×26×26 k-mesh, 1 step): 9 to 16 s each on 16 vCPUs.", "r²SCANh relaxation in a fixed cell for the elastic constants, 2 runs (2 atoms, 12×12×12 k-mesh, 1 step): 3.2 to 3.6 min each on 16 vCPUs (Intel Xeon).", "r²SCAN single point for the elastic constants, 6 runs (2 atoms): from 2 s (12×12×12 k-mesh) to 16 s (26×26×26 k-mesh) on 4 vCPUs (AMD EPYC), summing to 42 s.", "r²SCANh single point for the elastic constants, 2 runs (2 atoms, 14×14×14 k-mesh): 1.7 to 2.6 min each on 16 vCPUs (AMD EPYC).", "Together these used 3.1 vCPU-hours."]}}